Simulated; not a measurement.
{"formula": "ZnPdF6", "space_group": "R-3", "property": "Seebeck coefficient against doping and temperature", "of": {"carriers": "electrons"}, "method": {"name": "Boltzmann equation at a constant relaxation time, on HSE06's bands with spin–orbit coupling, as our own script fitted them to its levels and r²SCAN's", "program": "The DFT code and BoltzTraP2 26.3.1"}, "notes": ["BoltzTraP2 interpolated the bands from 171 k-points that symmetry leaves distinct, and misses further points near the edges by about 1 meV.", "Each mass is that of one parabolic band with as many electrons and the same conductivity or Seebeck coefficient.", "The values without an axis are for grains of all orientations side by side.", "While one sign of carrier conducts, the coefficient depends on how the relaxation time changes with energy, and not on its length. The second set of values has scattering in proportion to the density of states, which in doped crystals missed measurements by more, nearly always falling short, and sometimes had the wrong sign.", "Doping only moves the Fermi level in the static crystal's bands, which is crude at 10²¹ per cm³. Phonon drag and polarons are left out, and whether the crystal can be so doped or so heated isn't calculated.", "The remaining notes are on the crystal's structure and ground state.", "In our tests on compounds of Rh, Ir, Pd, Pt or Au with oxygen or a halogen, the gap in r²SCAN was typically 30 to 50% narrower than HSE06's, which may itself be too wide."], "caution": "Some of these results are doubtful; see the notes after them.", "values": {"net_doping_per_cm3": [1e+18, 1e+19, 1e+20, 1e+21], "seebeck_coefficient_microvolt_per_K": {"300 K": [-732, -534, -337, -151], "600 K": [-806, -607, -409, -214], "900 K": [-843, -644, -446, -249]}, "seebeck_coefficient_with_scattering_by_density_of_states_microvolt_per_K": {"300 K": [-683, -485, -289, -110], "600 K": [-762, -564, -366, -173], "900 K": [-808, -609, -411, -216]}, "seebeck_coefficient_by_axis_microvolt_per_K": {"a": {"300 K": [-734, -536, -339, -152], "600 K": [-805, -607, -409, -213], "900 K": [-840, -642, -443, -245]}, "c": {"300 K": [-730, -532, -335, -149], "600 K": [-806, -608, -410, -215], "900 K": [-846, -647, -449, -252]}}, "conductivity_over_relaxation_time_1e18_per_ohm_m_s": {"300 K": [0.0096, 0.096, 0.96, 9.3], "600 K": [0.008, 0.08, 0.8, 7.6], "900 K": [0.0066, 0.065, 0.65, 6.2]}, "conductivity_over_relaxation_time_by_axis_1e18_per_ohm_m_s": {"a": {"300 K": [0.0071, 0.071, 0.71, 6.9], "600 K": [0.006, 0.06, 0.59, 5.7], "900 K": [0.0048, 0.048, 0.48, 4.6]}, "c": {"300 K": [0.015, 0.15, 1.5, 14], "600 K": [0.012, 0.12, 1.2, 12], "900 K": [0.01, 0.1, 1.0, 9.5]}}, "fermi_level_above_the_conduction_band_bottom_eV": {"300 K": [-0.16, -0.1, -0.04, 0.04], "600 K": [-0.37, -0.25, -0.13, 0.0], "900 K": [-0.61, -0.43, -0.25, -0.06]}, "conductivity_mass_in_electron_masses": {"300 K": [2.9, 2.9, 2.9, 3.0], "600 K": [3.5, 3.5, 3.5, 3.7], "900 K": [4.3, 4.3, 4.3, 4.5]}, "seebeck_mass_in_electron_masses": {"300 K": [6.3, 6.3, 6.3, 6.2], "600 K": [5.6, 5.6, 5.6, 5.4], "900 K": [5.0, 5.0, 5.0, 4.8]}, "highest_power_factor_over_relaxation_time_1e10_W_per_m_K2_s": {"300 K": 21, "600 K": 35, "900 K": 39}, "doping_at_that_power_factor_per_cm3": {"300 K": 9e+20, "600 K": 1e+21, "900 K": 1e+21}, "seebeck_coefficient_at_that_power_factor_microvolt_per_K": {"300 K": -156, "600 K": -214, "900 K": -249}, "gap_of_these_bands_eV": 3.87}, "structure": {"cell": {"a": 4.954, "c": 13.646}, "sites": [["Zn", "3a", 0, 0, 0], ["Pd", "3b", 0, 0, 0.5], ["F", "18f", 0.0102, 0.3594, 0.2485]], "relaxed_in": "r²SCAN", "starting_structure": "a measured one from the Crystallography Open Database"}, "ground_state": {"method": "r²SCAN", "program": "dft", "energy_above_hull_meV_per_atom": 0, "magnetic_order": "none"}, "notes_on_the_results": {"notes": ["The bands are r²SCAN's, corrected by a fit to HSE06's own levels at 52 k-points. Near the edges the fit misses a point that is left out of it by about 2 meV, on average.", "The bands have a gap of 3.87 eV, against a gap of 2.15 eV in r²SCAN with spin–orbit coupling.", "Within 0.3 eV of their bottom, the conduction bands have minima at the zone-boundary point k = (0, 0.5, 1) (3 valleys) and at the zone-boundary point k = (0, 0, 1.5) (one valley, 0.28 eV higher). Here k is in the reciprocal axes of the conventional cell. Valleys with a barrier of under 15 meV between them count as one.", "The highest power factor is sought among the dopings of 10¹⁷ to 10²¹ per cm³ that give the coefficient the carriers' own sign, and leave the Fermi level within 0.5 eV of the gap. At 600 and 900 K it is still rising at one of those limits."], "on_the_method": {"known_error": "In our only tests with gaps over 1 eV in r²SCAN, on three oxides and TiCoSb, whose gaps reach 2.2 eV, it fell short of all 14 measured coefficients, typically by a third."}}, "run_times": {"this_property": ["r²SCAN+SOC single point with band energies, 2 runs (8 atoms, 100 k-points): 10 s (bands at 74 k-points) and 16 s (bands at 166 k-points) on 16 vCPUs (AMD EPYC).", "r²SCAN+SOC single point with band energies (8 atoms, 100 k-points, bands at 14 k-points): 17 s on 4 vCPUs (AMD EPYC).", "Gaussian-process model of a hybrid's correction to the bands, 3 runs: 1 s each on 4 vCPUs (Intel Xeon), summing to 3 s.", "HSE06+SOC single point with band energies, 2 runs (8 atoms, 4×4×4 k-mesh, light settings): 52 s (bands at 17 k-points) and 53 s (bands at 21 k-points) on 16 vCPUs (AMD EPYC).", "BoltzTraP2, band interpolation and Boltzmann transport (8 atoms, 7 bands, 171 irreducible k-points): 6 s on 4 vCPUs (Intel Xeon).", "BoltzTraP2, band interpolation and search for valleys (8 atoms, 7 bands, 171 irreducible k-points): 2 s on 4 vCPUs (Intel Xeon).", "Together these used 37 vCPU-minutes."]}}